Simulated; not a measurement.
{"what": "Modifying a surface, as before an etch: O replaced by 2 Cl, on bare wurtzite ZnO(10-10)", "coverage": "1 exchange in the cell, which is 0.7 per nm², or 1/8 for each (1×1) cell of the unreconstructed face", "series": "The coverage changes, through 1, 2, 4, 6 and 8 in the cell.", "method": "Plane-wave PAW DFT in our DFT code, with a smooth cutoff centred on 570 eV, a Γ-centred 2×2 mesh, a dipole correction, and Gaussian smearing of 0.02 eV, extrapolated to zero. Slabs and gases were relaxed in r²SCAN+rVV10. RPBE, rev-vdW-DF2 and HSE06 are single points on the r²SCAN+rVV10 structures and lattice, and of those only rev-vdW-DF2 has dispersion. The cell keeps the untreated lattice, so a modified layer can be strained. Energies have no zero-point, thermal or spin–orbit terms, and none is a barrier. Each slab's energy had a search for lower electronic states, spin-polarised ones included (a lighter one in HSE06). Each gas is the lowest of a few shapes, in each functional's own lowest spin, which needn't be the measured ground state.", "starting_surface": "Zn₆₄O₆₄, over 134.1 Å². The slab was cut from the bulk crystal, with 4 bilayers, of which the lowest 2 are held. Its back is bare and relaxed.", "search": "Basin hopping with short anneals, on the learned potentials PET-MAD-XS and PET-MAD-S (1.6), which have no spin, tried 6,566 structures, with the added atoms on the surface, in its bonds and beneath it. The lowest structures with other added elements were also tried here, first on a learned potential. The surface's own atoms could move, but none was added or lost beyond the exchange, which fixes only the net composition. A structure didn't count if a molecule had come off, if two like added atoms had bonded, if one lay among the held atoms, or if it stood over 6 Å above the starting top. DFT calculated 7 of them and relaxed 5, with PET-MAD-S choosing the optimiser's steps. The lowest in this cell needn't be the real surface's form, nor one that it can reach.", "known_errors": "This surface's values haven't been checked against measurements. On elemental metals, r²SCAN+rVV10 overbound 14 measured adatoms by a mean 12% of their bonds (0.41 eV), and RPBE erred by 5%. Against nine measured enthalpies of reactions among main-group gases, the bare electronic energies were off by a mean 2% (0.16 eV) in r²SCAN+rVV10, 8% in RPBE, 5% in rev-vdW-DF2 and 2% in HSE06. Against four of tungsten's fluorides, which also lack spin–orbit coupling, r²SCAN+rVV10 overbound by a mean 7% (0.9 eV). Removal energies haven't been checked against measurements, and aren't etch rates. They can jump by several eV between coverages, with how well the hole heals. Of about 1,600 whose remaining atoms another calculation also reached, a fifth were over 10% lower with the rest in its lowest known form. RPBE's removal energies can be far below the others'. In one test each on Si, TiN and HfO₂, relaxing the slabs in RPBE at its own volume raised them by 1, 5 and 19% (up to 0.65 eV), which closed under a fifth of that difference. A second search, twice as hard and from another seed, ended over 0.05 eV a cell above or below the first in 3 of 78 plain overlayers, and in 33 of 76 rebuilt layers. Those 33 differed by a median 3% of the mean reaction energy (0.04 eV), and four by over 10%. On the same structures and one k-point, VASP differed from our DFT code by a mean 0.7% in both 173 reaction energies (0.01 eV) and 100 removal energies (0.03 eV).", "lowest_structure_in_r²SCAN+rVV10": "The added atoms lie on the surface, and break none of its back bonds.", "reaction_energies_eV (negative is downhill)": [{"reaction": "O(surface) + 2 HCl(g) → 2 Cl(surface) + H₂O(g)", "mean_from_the_starting_surface": {"r²SCAN+rVV10": -2.52, "RPBE": -1.85, "rev-vdW-DF2": -2.25, "HSE06": -2.28}, "methods_on_its_sign": "they agree"}, {"reaction": "O(surface) + Cl₂(g) → 2 Cl(surface) + 1/2 O₂(g)", "mean_from_the_starting_surface": {"r²SCAN+rVV10": -1.96, "RPBE": -1.31, "rev-vdW-DF2": -1.55, "HSE06": -1.62}, "methods_on_its_sign": "they agree"}], "taking_off_an_atom": {"about": "The energy to take one atom of the surface into the gas, alone or with ligands from within 5 Å. PET-MAD-S ranked up to 12 unlike atoms that have enough within that reach, mostly with only their own and the nearest others, and DFT relaxed what the easiest of those left behind. That had no further search, so each value is an upper bound on its reaction's energy in this cell. A lone atom was taken from a modified site. Bonds and moves are net changes, since a like atom can drop into the hole. Only these products were tried.", "from_this_surface": [{"leaves_as": "ZnCl₂(g)", "its_unpaired_electrons_in_r²SCAN+rVV10": 0, "energy_eV": {"r²SCAN+rVV10": 3.92, "RPBE": 1.74, "rev-vdW-DF2": 3.16, "HSE06": 2.99}, "methods_on_the_sign": "they agree", "bonds_cut": {"Zn–O": 2, "Zn–Cl": 3}, "its_ligands": "It had 2 of its 2 ligands already.", "atoms_tried": 3, "largest_move_of_the_rest_Å": 0.36}]}, "the_modified_layer": {"about": "All in r²SCAN+rVV10, as means over each group. For the surface's own atoms, two numbers are the values before and after the modification. Bonds are judged by distance. A back bond joins two of the starting surface's atoms, other than H and terminal groups, and counts as broken once it's 25% longer or another atom has gone into it. ICOHP (more negative for a stronger covalent bond, and not a bond energy) and the bond order ICOBI come from our DFT code's own, still provisional projection, and compare only between bonds of the same elements. Bader's charges are left out where their basins are in doubt. Löwdin's depend on the projection, and show only trends.", "added_atoms": [{"atoms": "1 Cl, bonded to 3 Zn", "height_over_those_Å": 1.11, "Bader_charge_e": -0.63, "Löwdin_charge_e": -0.58, "Cl–Zn": {"length_Å": 2.392, "range_Å": [2.33, 2.47], "ICOHP_eV": -1.35, "ICOBI": 0.19}}, {"atoms": "1 Cl, bonded to 2 Zn", "height_over_those_Å": 1.76, "Bader_charge_e": -0.6, "Löwdin_charge_e": -0.58, "Cl–Zn": {"length_Å": 2.352, "range_Å": [2.3, 2.41], "ICOHP_eV": -1.69, "ICOBI": 0.27}}], "lowest_and_highest_added_atom_over_the_starting_top_Å": [0.54, 1.85], "mean_distance_to_the_nearest_like_added_atom_Å": {"Cl": 3.46}, "the_surface's_atoms": [{"atoms": "3 Zn, bonded to 1 Cl of the added atoms", "rise_Å": 0.06, "Bader_charge_e": [1.27, 1.27], "change_of_Löwdin_charge_e": -0.02, "back_bonds_an_atom": {"before": 3.7, "kept": 3.0, "lost_in_the_exchange": 0.7}, "kept_back_bonds": {"to": "O", "length_Å": [1.946, 1.939], "ICOHP_eV": [-2.12, -2.14], "ICOBI": [0.27, 0.271]}}, {"atoms": "1 Zn, bonded to 2 Cl of the added atoms", "rise_Å": 0.49, "Bader_charge_e": [1.24, 1.26], "change_of_Löwdin_charge_e": -0.02, "back_bonds_an_atom": {"before": 3.0, "kept": 2.0, "lost_in_the_exchange": 1.0}, "kept_back_bonds": {"to": "O", "length_Å": [1.911, 1.944], "ICOHP_eV": [-2.2, -2.01], "ICOBI": [0.288, 0.263]}}], "broken_back_bonds_in_the_cell": 0}, "levels_eV": {"about": "The edges are the highest filled and lowest empty levels on the mesh, from the vacuum over the top face. The whole slab's are often states of its untreated back. They are a thin slab's, which may be surface states, and aren't the bulk's ionisation energy or electron affinity.", "edges": {"r²SCAN+rVV10": {"before": {"whole_slab": [-5.91, -4.65]}, "after": {"whole_slab": [-6.22, -4.92]}}, "HSE06": {"before": {"whole_slab": [-6.7, -4.17]}, "after": {"whole_slab": [-7.05, -4.48]}}}, "rise_of_the_vacuum_level_over_the_held_atoms'_potential": {"r²SCAN+rVV10": 0.3, "RPBE": 0.3, "rev-vdW-DF2": 0.27, "HSE06": 0.33}}, "other_structures": {"others_that_r²SCAN+rVV10_relaxed_to_within_0.01_to_0.2_eV_a_cell": 1}, "structure": {"about": "Relaxed in r²SCAN+rVV10, in Cartesian Å, and without its 64 deepest atoms.", "cell": [[12.903, 0.0, 0.0], [0.0, 10.392, 0.0], [0.0, 0.0, 29.0]], "added": ["Cl 9.73 1.93 13.17", "Cl 8.03 4.64 11.86"], "others": ["Zn 8.22 2.21 11.46", "Zn 11.17 2.60 11.37", "O 1.62 4.53 11.34", "O 4.81 4.55 11.32", "O 11.30 4.49 11.31", "O 4.84 9.78 11.30", "O 1.61 9.74 11.30", "O 11.29 9.69 11.28", "O 8.08 9.82 11.24", "Zn 4.86 2.72 11.02", "Zn 1.58 2.71 11.02", "Zn 4.82 7.97 10.97", "Zn 1.60 7.93 10.97", "Zn 11.30 7.89 10.96", "Zn 8.09 8.00 10.95", "Zn 12.89 10.37 10.52", "Zn 12.90 5.10 10.51", "Zn 3.19 5.15 10.50", "O 6.55 1.98 10.49", "Zn 3.21 10.37 10.49", "Zn 6.43 10.38 10.46", "O 12.82 1.94 10.46", "Zn 9.74 10.38 10.42", "Zn 6.30 5.22 10.40", "Zn 9.83 5.14 10.38", "O 3.23 1.95 10.38", "O 3.23 7.13 10.35", "O 6.46 7.16 10.35", "O 0.01 7.08 10.34", "O 9.66 7.10 10.33", "O 9.68 1.94 10.22", "O 6.46 4.54 8.57", "O 0.00 9.73 8.56", "O 3.23 4.54 8.55", "O 0.00 4.52 8.55", "Zn 6.51 2.56 8.55", "Zn 12.86 2.55 8.54", "O 3.23 9.74 8.54", "O 6.45 9.76 8.53", "O 9.66 4.56 8.52", "O 9.68 9.71 8.51", "Zn 3.22 2.58 8.46", "Zn 0.01 7.77 8.45", "Zn 3.22 7.77 8.44", "Zn 6.44 7.81 8.43", "Zn 9.68 2.59 8.42", "Zn 9.68 7.76 8.42", "Zn 1.61 5.14 7.65", "Zn 1.61 10.36 7.64", "Zn 11.30 10.36 7.64", "Zn 4.83 5.14 7.63", "Zn 8.08 10.37 7.63", "Zn 11.32 5.14 7.63", "Zn 4.83 10.38 7.63", "Zn 8.05 5.17 7.62", "O 4.87 1.97 7.60", "O 1.59 1.95 7.59", "O 4.84 7.12 7.56", "O 8.05 7.13 7.56", "O 1.62 7.12 7.56", "O 11.30 7.12 7.56", "O 8.05 1.94 7.55", "O 11.30 1.93 7.54"]}, "run_times": ["r²SCAN+rVV10 relaxation of the starting surface in our DFT code, with other functionals' single points (128 atoms): 846 s on 16 vCPUs (AMD EPYC).", "r²SCAN+rVV10 relaxations of a gas in our DFT code, with other functionals' single points, 5 runs (2 to 3 atoms): 93 to 800 s each on 8 vCPUs (AMD EPYC).", "relaxations with the treatment undone, on the learned potential PET-MAD-S (1.6): 95 s on 16 vCPUs (AMD EPYC 9755).", "HSE06 single points in our DFT code, from r²SCAN+rVV10's states, 2 runs (128 to 129 atoms): 46 to 67 s each on one H200.", "basin hopping on the learned potentials PET-MAD-XS and PET-MAD-S (1.6), 2 runs (129 atoms): 1,067 to 1,287 s each on 16 vCPUs (AMD EPYC, Intel Xeon).", "r²SCAN+rVV10 relaxations of a coverage's candidates in our DFT code, with other functionals' single points (129 atoms): 1,488 s on 16 vCPUs (AMD EPYC).", "relaxations with a learned potential, and not DFT (129 atoms): 1 s on one shared H100.", "r²SCAN+rVV10 relaxations of the surfaces that products leave behind, in our DFT code, with other functionals' single points (126 atoms): 2,301 s on 16 vCPUs (Intel Xeon)."]}